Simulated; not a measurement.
{"formula": "MnCO3", "space_group": "R-3c", "property": "relaxed structure and ground state", "method": {"name": "PBE", "program": "VASP 6.6.1", "in_general": "The crystal is relaxed with density functional theory in VASP, a plane-wave PAW code, using PBE, a GGA functional, with spin. DFT starts from a learned potential's guess (PET-MAD or PET-OMat) where that lies near the starting structure, and from the starting structure too where the guess goes far. A few collinear magnetic orders are tried wherever a moment survives, and the relaxation keeps the starting symmetry unless such an order lowers it. All this is at 0 K, for perfectly ordered crystals, without zero-point energy, spin–orbit coupling, a Hubbard U or long-range dispersion forces. VASP gives the energies, forces and stresses, and our own optimiser moves the atoms and the cell, with the stress corrected for the finite cutoff."}, "structure": {"cell": {"a": 4.811, "c": 15.856}, "sites": [["Mn", "6b", 0, 0, 0], ["C", "6a", 0, 0, 0.25], ["O", "18e", 0.2696, 0, 0.25]], "relaxed_in": "PBE", "starting_structure": "a measured one from the Crystallography Open Database", "before_relaxation": {"space_group": "R-3c", "cell": {"a": 4.773, "c": 15.642}, "sites": [["Mn", "6b", 0, 0, 0], ["C", "6a", 0, 0, 0.25], ["O", "18e", 0.2695, 0, 0.25]]}}, "values": {"volume_Å3_per_atom": 10.59, "density_g_per_cm3": 3.6, "formation_energy_eV_per_atom": -1.413, "band_gap_eV": 2.45, "least_direct_gap_eV": 2.49, "magnetic_order": "antiferromagnetic", "net_spin_moment_μB_per_formula_unit": 0.0, "largest_atomic_spin_moment_μB": 4.21}, "measured": ["Measured at an unlisted temperature: a = 4.773 Å and c = 15.642 Å (Maslen et al., Acta Crystallographica B, 1995; COD 2101387). The relaxed volume is 3.0% larger. In the measured cell, the relaxed fractional coordinates put every atom within 0.01 Å of its measured place."], "notes_on_the_results": {"notes": ["Relaxed MnCO₃: space group R-3c, 10 atoms in the primitive cell, 10.59 Å³ per atom, 3.60 g/cm³", "Neighbours: Mn has 6 O at 2.21 Å [MnO₆ octahedron]. C has 3 O at 1.30 Å. O has 1 C at 1.30 Å and 2 Mn at 2.21 Å. The shortest Mn–Mn distance is 3.83 Å.", "Formation energy: −1.413 eV per atom, from α-Mn (space group I-43m, taken as ferrimagnetic, unlike the real metal), graphite (space group P6_3/mmc) and O₂ molecules.", "Magnetism: antiferromagnetic, with no net moment. Spins are opposed in all of the Mn–Mn pairs at 3.83 Å and in none at 4.81 Å. The spins form alternating (001) layers, 2.6 Å apart. The moments within atomic spheres, whose radii are about 0.4 of each atom's shortest bond and so grow with it, are Mn ±4.21 μB.", "This is the lowest state found from six collinear starts. On the structure relaxed from parallel spins, rougher runs with fewer k-points give the states these energies in meV per Mn, by the share of Mn–Mn pairs that are opposed: this order (all at 3.83 Å and none at 4.81 Å), −36; 2/3 at 3.83 Å and 2/3 at 4.81 Å, −26; half at 3.83 Å and 2/3 at 4.81 Å, −22; 1/3 at 3.83 Å and 2/3 at 4.81 Å, −20; parallel, 0. With the full k-points, and relaxed only where that promised a gain, this state lies 35 meV per Mn below parallel spins. This order promised next to none, so its structure is the one to which the parallel start relaxed. The list leaves out further states, from −19.4 up.", "Band gap (PBE): 2.45 eV, indirect, from the zone-boundary point k = (0.5, 0, 0.5) to the zone-boundary point k = (0, 0, 1.5). The least direct gap is 2.49 eV, at the zone-boundary point k = (0, 0, 1.5). Here k is in the reciprocal axes of the conventional cell."]}, "run_times": {"this_calculation": ["VASP, PBE single point, 6 runs (10 atoms, spin-polarised): from 22 s (50 k-points, light settings) to 52 s (200 k-points) on 16 vCPUs, summing to 3.5 min.", "VASP, PBE single point, 4 runs (20 atoms, spin-polarised, light settings): from 43 s to 58 s (both of those: 32 k-points) on 32 vCPUs, summing to 3.2 min.", "The learned potential PET-OMat, finite-difference Hessian to precondition DFT's relaxation (10 atoms): 16 s on 4 vCPUs (Intel Xeon).", "VASP, PBE relaxation (10 atoms, 4×4×4 k-mesh, spin-polarised, 3 steps): 83 s on 16 vCPUs (AMD EPYC).", "VASP, PBE single point with band energies (10 atoms, 200 k-points, bands at 189 k-points, spin-polarised): 2.6 min on 16 vCPUs (Intel Xeon).", "Together these used 3.7 vCPU-hours."]}}